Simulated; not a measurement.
{"formula": "NbV4Ga", "space_group": "Cmmm", "property": "electric field gradients and quadrupole couplings", "method": {"name": "r²SCAN", "program": "dft", "known_error": "In our tests on 74 crystals, none a known magnet or with a U, 83 quadrupole couplings lay typically 10% from the measured ones, but small ones can be far off, and in four salts with nearly degenerate d orbitals Fe's Mössbauer splittings were mostly 1.6 to 3 times too large."}, "notes": ["The gradients are for atoms at rest. Vzz is the tensor's principal value of largest size. A coupling is the size of eQVzz/h, for the isotope's tabulated quadrupole moment Q (Stone, IAEA, INDC(NDS)-0833, 2021). A site's number counts its element's sites in the structure's order.", "The gradients are those of the magnetic state, whose order, uneven filling of the orbitals or slight distortion can give a site a gradient or an asymmetry that the structure's symmetry forbids. Where it makes a site's atoms differ, the largest is given. An NQR line leaves out the hyperfine field of that order, which would split it.", "The remaining notes are on the crystal's structure and ground state.", "r²SCAN can give a metal moments that are too large, or that the real one lacks, and can choose the wrong order."], "caution": "Some of these results are doubtful; see the notes after them.", "structure": {"cell": {"a": 4.366, "b": 9.308, "c": 4.322}, "sites": [["Nb", "2a", 0, 0, 0], ["V", "4i", 0, 0.3232, 0], ["V", "4j", 0, 0.1726, 0.5], ["Ga", "2c", 0.5, 0, 0.5]], "relaxed_in": "r²SCAN", "starting_structure": "a calculated one from the Alexandria database"}, "values": {"sites": {"Nb": {"Vzz_1e21_V_per_m2": -10.8, "asymmetry": 0.57, "isotope": "93Nb", "quadrupole_coupling_size_MHz": 83.9, "highest_NQR_line_MHz": 13.6}, "V1": {"Vzz_1e21_V_per_m2": -1.49, "asymmetry": 0.11, "isotope": "51V", "quadrupole_coupling_size_MHz": 1.87, "highest_NQR_line_MHz": 0.4}, "V2": {"Vzz_1e21_V_per_m2": -3.0, "asymmetry": 0.69, "isotope": "51V", "quadrupole_coupling_size_MHz": 3.78, "highest_NQR_line_MHz": 0.768}, "Ga": {"Vzz_1e21_V_per_m2": 1.21, "asymmetry": 0.55, "Vzz_axis": "along b", "isotope": "69Ga", "quadrupole_coupling_size_MHz": 5.01, "highest_NQR_line_MHz": 2.63}}}, "ground_state": {"method": "r²SCAN", "program": "dft", "energy_above_hull_meV_per_atom": 95, "magnetic_order": "antiferromagnetic", "kind_of_order_is_decided_in_this_method": false}, "notes_on_the_results": {"notes": ["By Löwdin's projections, Ga's p orbital along the axis of Vzz holds 0.96 electrons, and the two across it 0.96 each on average. These counts move charge from anions to cations, so they compare only between sites with like neighbours, and to about 0.03 electron. In our tests an imbalance of under 0.2 electron followed the gradient poorly.", "At Nb, V1 and V2, a coarser mesh of k-points may change the gradient by up to a quarter, or by 0.04 × 10²¹ V/m² where it is small.", "The remaining notes are on the crystal's structure and ground state.", "The magnetic order is undecided, since the lowest states are too close to rank with confidence."]}, "run_times": {"this_property": ["r²SCAN single point with electric field gradients, 2 runs (12 atoms, spin-polarised): 27 s (504 k-points) and 49 s (1,100 k-points) on 16 vCPUs (AMD EPYC).", "r²SCAN single point (12 atoms, 576 k-points, spin-polarised): 40 s on 16 vCPUs (AMD EPYC).", "Together these used 31 vCPU-minutes."]}}